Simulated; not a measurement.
{"material": "amorphous Si₉₅Ca₅ oxynitride with 80% N", "family": "silicate glasses and oxynitrides", "design": {"base": "Si", "second": "Ca", "second_percent": 5, "third": null, "third_percent": 0, "fourth": null, "fourth_percent": 0, "nitrogen": 80}, "nominal_atomic_percent": {"Ca": 2.09, "N": 46.57, "O": 11.64, "Si": 39.7}, "method": "One cell of this glass, which learned potentials quenched from the melt and DFT then relaxed. One cell's values scatter about the glass's. Springs kept the hot anions from pairing. So fast a quench leaves more disorder than a real glass has, and the composition may really crystallise or unmix. VASP then calculated the cells in r²SCAN+rVV10 at one k-point, without spin. A cell counts as relaxed if no force is over 0.15 eV/Å. A learned potential proposes how the ions follow a strain or a field, and directions in which it slides are pinned. That can leave one cell's modulus a fifth too high. The moduli are Voigt's averages, an upper bound. Neighbours are counted within 1.32 times the cation's usual distance to its three nearest anions, and their means are over the cations. The mean bond length averages each kind of bond's median. The formation energy is from the elements' crystals and molecules, whose runs had their own cutoff and k-meshes, with no correction. The electrons' responses are plain r²SCAN's. The spectrum is of independent electrons on a finer mesh, with the empty bands raised by HSE06's shift. Tauc's line is fitted where α is 30,000 to 200,000 per cm, and no gap is given where it ends well below the cells' lowest transitions. The index is at 633 nm, from ε∞ in a finite field, with that spectrum's dispersion.", "check_against_measurements": {"summary": "Against measurements on dense films and bulk glasses of oxides and oxynitrides, this method's mean error, and its root-mean-square error in a change, were: density 1% low and 5% (45 cases); Young's modulus 18% low and 21% (29 cases); index 1% high and 3% (34 cases); dielectric constant κ 3% low and 37% (76 cases); Tauc gap 13% low and 23% (31 cases, and 1 with no value). Over amorphous materials of all sorts, they were 1% high and 2% for 50 bond lengths, and 1% high and 13% for 53 coordination numbers. No formation energy or thermal conductivity was compared.", "properties": {"density": {"bar": "met", "least_change_taken_as_resolved": "12%"}, "Young's modulus": {"bar": "missed, with an error in a change of 21% (23% among films), against a bar of 11% and 64% for predicting no change", "least_change_taken_as_resolved": "26%"}, "refractive index": {"bar": "missed, with an error in a change of 4.1% among films, against a bar of 3.5% and 19% for predicting no change", "least_change_taken_as_resolved": "7%"}, "dielectric constant κ": {"bar": "missed, with an error in a change of 37% (45% among films), against a bar of 15% and 90% for predicting no change", "least_change_taken_as_resolved": "57%"}, "Tauc gap": {"bar": "missed, with an error in a change of 23%, against a bar of 9% and 39% for predicting no change", "least_change_taken_as_resolved": "26%"}, "mean bond length": {"bar": "missed, with an error in a change of 2.7% among films, against a bar of 2% and 22% for predicting no change", "least_change_taken_as_resolved": "4%"}, "mean coordination number": {"bar": "missed, with an error in a change of 13% (15% among films), against a bar of 10% and 69% for predicting no change", "least_change_taken_as_resolved": "17%"}}}, "atoms_in_the_cell": {"Ca": 2, "N": 48, "O": 12, "Si": 41}, "density_g_per_cm3": 2.873, "youngs_modulus_gpa": 196.989, "mean_coordination": 4.116, "mean_bond_length_angstrom": 1.776, "formation_energy_ev_per_atom": -1.414, "static_dielectric_constant": 7.789, "refractive_index": 1.922, "tauc_gap_ev": 4.512, "bulk_modulus_gpa": 133.177, "shear_modulus_gpa": 78.577, "electronic_dielectric_constant": 3.597, "hse06_gap_between_levels_at_gamma_ev": 4.2, "failures": [], "structure_from_the_learned_potential": {"cubic_cell_side_angstrom": 10.672, "positions_angstrom": {"Ca": [[3.868, 3.59, 0.489], [4.66, 10.464, 10.633]], "N": [[3.11, 0.251, 3.81], [7.255, 1.566, 3.401], [5.999, 8.201, 5.834], [4.598, 7.811, 1.149], [8.076, 3.545, 1.508], [6.905, 7.917, 8.676], [1.303, 0.8, 5.61], [10.445, 6.79, 3.222], [2.78, 10.356, 1.505], [1.868, 4.381, 10.082], [4.6, 8.815, 3.658], [9.629, 7.173, 8.621], [3.417, 6.846, 5.594], [8.834, 9.668, 9.954], [7.725, 3.353, 5.049], [1.344, 5.618, 7.487], [7.035, 5.026, 7.879], [7.143, 5.684, 5.426], [7.781, 0.766, 0.95], [2.574, 6.882, 0.267], [3.386, 9.478, 6.171], [4.565, 4.249, 5.405], [4.016, 5.813, 2.958], [6.913, 3.178, 10.054], [7.709, 5.938, 10.338], [9.34, 0.779, 5.206], [0.744, 0.429, 10.45], [6.18, 4.227, 3.271], [10.62, 3.726, 3.133], [0.371, 0.834, 2.73], [4.873, 6.181, 9.317], [4.999, 1.329, 1.778], [0.891, 2.519, 8.268], [9.373, 1.981, 9.897], [7.128, 0.784, 6.261], [6.545, 7.034, 3.131], [2.513, 2.575, 2.221], [5.322, 10.236, 7.888], [8.518, 3.057, 7.533], [10.098, 0.344, 7.838], [2.282, 0.259, 8.127], [1.79, 5.23, 4.653], [4.15, 1.49, 6.107], [8.18, 9.339, 7.225], [5.664, 2.623, 7.626], [9.996, 4.732, 9.018], [10.455, 6.39, 0.51], [6.537, 9.634, 1.761]], "O": [[5.716, 5.086, 1.031], [1.703, 5.471, 1.986], [3.322, 1.678, 10.112], [0.502, 7.399, 5.827], [3.18, 3.708, 7.676], [9.563, 5.372, 6.387], [0.044, 9.347, 4.256], [3.624, 8.728, 9.179], [8.755, 8.397, 1.614], [8.606, 7.905, 4.87], [0.435, 8.976, 1.419], [2.334, 8.016, 2.864]], "Si": [[7.122, 7.227, 4.812], [8.12, 4.628, 6.506], [4.34, 8.294, 5.314], [7.131, 4.547, 0.423], [1.773, 6.359, 5.969], [3.428, 1.178, 2.367], [1.835, 4.197, 8.427], [9.883, 0.349, 9.588], [10.334, 5.875, 7.727], [9.358, 6.028, 9.943], [6.216, 4.38, 4.931], [1.937, 1.258, 9.502], [3.572, 9.754, 7.873], [0.685, 5.235, 3.303], [6.494, 0.695, 2.134], [9.82, 3.071, 8.65], [6.487, 8.926, 7.325], [4.026, 7.32, 10.141], [5.659, 8.324, 2.402], [10.213, 7.63, 1.7], [3.014, 0.389, 5.457], [6.484, 6.28, 8.961], [10.202, 7.832, 4.567], [7.539, 3.25, 3.103], [6.991, 3.394, 8.356], [1.389, 5.676, 0.337], [4.293, 3.129, 6.694], [8.737, 0.159, 6.723], [3.152, 9.438, 2.964], [3.154, 6.95, 1.896], [5.661, 5.644, 2.566], [0.097, 0.296, 4.391], [3.505, 5.421, 4.557], [8.552, 8.488, 8.659], [1.052, 10.46, 1.366], [8.107, 2.27, 0.285], [5.608, 1.028, 6.981], [0.922, 2.501, 2.666], [8.053, 9.695, 0.867], [7.849, 1.6, 4.976], [0.935, 0.965, 7.255]]}}, "structure_relaxed_by_dft": {"cubic_cell_side_angstrom": 10.66, "positions_angstrom": {"Ca": [[3.885, 3.583, 0.478], [4.673, 10.443, 10.613]], "N": [[3.1, 0.253, 3.794], [7.235, 1.569, 3.405], [5.995, 8.195, 5.833], [4.58, 7.798, 1.161], [8.077, 3.541, 1.509], [6.888, 7.909, 8.68], [1.302, 0.812, 5.595], [10.432, 6.784, 3.23], [2.783, 10.339, 1.489], [1.869, 4.351, 10.084], [4.589, 8.814, 3.662], [9.621, 7.168, 8.613], [3.419, 6.836, 5.594], [8.82, 9.667, 9.945], [7.726, 3.348, 5.055], [1.356, 5.62, 7.494], [7.033, 5.031, 7.863], [7.163, 5.675, 5.409], [7.768, 0.769, 0.954], [2.564, 6.867, 0.262], [3.377, 9.471, 6.158], [4.567, 4.243, 5.4], [4.008, 5.798, 2.962], [6.91, 3.176, 10.042], [7.699, 5.929, 10.322], [9.325, 0.767, 5.187], [0.746, 0.429, 10.435], [6.178, 4.233, 3.268], [10.6, 3.725, 3.113], [0.369, 0.831, 2.715], [4.855, 6.154, 9.316], [4.99, 1.346, 1.768], [0.885, 2.523, 8.248], [9.36, 1.974, 9.881], [7.123, 0.782, 6.258], [6.533, 7.031, 3.144], [2.498, 2.577, 2.182], [5.31, 10.226, 7.883], [8.511, 3.056, 7.521], [10.09, 0.336, 7.819], [2.272, 0.254, 8.117], [1.78, 5.222, 4.66], [4.147, 1.488, 6.103], [8.163, 9.333, 7.232], [5.661, 2.625, 7.618], [9.994, 4.725, 9.002], [10.437, 6.368, 0.518], [6.527, 9.625, 1.768]], "O": [[5.71, 5.082, 1.029], [1.706, 5.493, 1.996], [3.334, 1.668, 10.097], [0.508, 7.401, 5.838], [3.164, 3.687, 7.664], [9.581, 5.354, 6.37], [0.056, 9.337, 4.246], [3.625, 8.71, 9.16], [8.737, 8.382, 1.61], [8.602, 7.914, 4.886], [0.431, 8.962, 1.41], [2.322, 8.006, 2.872]], "Si": [[7.118, 7.227, 4.817], [8.13, 4.612, 6.485], [4.335, 8.284, 5.311], [7.128, 4.542, 0.427], [1.78, 6.358, 5.976], [3.415, 1.18, 2.349], [1.832, 4.192, 8.425], [9.877, 0.347, 9.567], [10.332, 5.877, 7.716], [9.346, 6.018, 9.929], [6.215, 4.381, 4.928], [1.942, 1.251, 9.493], [3.559, 9.745, 7.857], [0.681, 5.231, 3.31], [6.478, 0.7, 2.133], [9.808, 3.066, 8.637], [6.474, 8.919, 7.326], [4.015, 7.309, 10.138], [5.647, 8.319, 2.41], [10.197, 7.615, 1.701], [3.01, 0.392, 5.442], [6.466, 6.27, 8.95], [10.197, 7.831, 4.572], [7.527, 3.252, 3.1], [6.989, 3.402, 8.342], [1.382, 5.66, 0.332], [4.291, 3.127, 6.688], [8.733, 0.147, 6.71], [3.147, 9.423, 2.95], [3.119, 6.914, 1.904], [5.652, 5.647, 2.566], [0.102, 0.298, 4.377], [3.5, 5.404, 4.558], [8.538, 8.478, 8.658], [1.053, 10.446, 1.356], [8.104, 2.268, 0.289], [5.604, 1.026, 6.975], [0.916, 2.498, 2.651], [8.046, 9.691, 0.869], [7.841, 1.6, 4.973], [0.932, 0.973, 7.24]]}}, "run_times": ["melt and quench on the learned potential PET-MAD-S 1.6 (with VASP's single points, to correct its pressure), 6 runs (98 to 103 atoms): 4,231 to 4,510 s each on 4 vCPUs (Intel Xeon).", "r²SCAN+rVV10 relaxation in VASP, 6 runs (98 to 103 atoms): 294 to 1,498 s each on 16 vCPUs (AMD EPYC, Intel Xeon).", "r²SCAN response to a field in VASP, 4 runs (103 atoms): 595 to 1,017 s each on 16 vCPUs (AMD EPYC, Intel Xeon).", "r²SCAN+rVV10 force constants in VASP, 4 runs (103 atoms): 463 to 1,520 s each on 16 vCPUs (AMD EPYC, Intel Xeon).", "r²SCAN+rVV10 elastic constants in VASP, 6 runs (98 to 103 atoms): 619 to 1,022 s each on 16 vCPUs (AMD EPYC, Intel Xeon).", "HSE06 levels in VASP, 4 runs (103 atoms): 107 to 148 s each on 16 vCPUs (AMD EPYC, Intel Xeon).", "r²SCAN optical spectrum in VASP, 4 runs (103 atoms): 434 to 708 s each on 16 vCPUs (AMD EPYC, Intel Xeon)."]}